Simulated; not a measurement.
{"formula": "C16H16N2O", "space_group": "P2_1", "property": "orbital make-up of the electronic states", "method": {"name": "r²SCAN+rVV10, with Löwdin's projections of the states", "program": "our DFT code", "known_error": "In our tests on 61 crystals, our DFT code and VASP agreed within 0.05 eV on a centre and 1 point on a share nine times in ten, but another choice of orbitals often changes a share by 10 to 60% of itself, and typically moves a centre by 0.1 eV, or by 0.3 for an early metal's d and 0.7 for a metal's p."}, "notes": ["Our DFT code projects the states on free atoms' orbitals, made orthogonal by Löwdin's method, and our own script averages over energy, so counts and shares are approximate.", "A shell's centre is the mean energy of the middle 80% of its filled states, over all its element's atoms, and its marks are the means around their 10% and 90% points. Its count includes its share of the bonds, so a formally empty shell has one too.", "What a shell has below the lowest energy that is counted, as in the 2s bands of N, O and F, is left out, so its count can be short.", "Energies are from the valence-band top, and states are counted down to −12 eV. A shell may have gaps between its marks, so its centre is a mean and needn't be a level. Weight in a distant band can pull a mark far out, and the centre too.", "The shares of the highest filled and the lowest empty state are means over any states that are degenerate with them. Those within 0.3 eV can differ, since a flatter band nearby can outweigh that state.", "The rest of the states lies in shells that aren't named, such as most elements' outer s, or in no orbital, as between the atoms.", "The remaining notes are on the crystal's structure and ground state.", "In a crystal of molecules, the gap in r²SCAN+rVV10 was typically 35 to 45% narrower than by G₀W₀ in our tests."], "values": {"filled_shells": {"C 2p": {"electrons_per_atom": 2.8, "centre_eV": -4.32, "lower_mark_eV": -8.9, "upper_mark_eV": -0.5}, "H 1s": {"electrons_per_atom": 0.7, "centre_eV": -5.37, "lower_mark_eV": -9.5, "upper_mark_eV": -2.2}, "O 2p": {"electrons_per_atom": 4.7, "centre_eV": -2.57, "lower_mark_eV": -6.4, "upper_mark_eV": -0.3}, "N 2p": {"electrons_per_atom": 3.8, "centre_eV": -4.21, "lower_mark_eV": -8.9, "upper_mark_eV": -0.6}}, "shares_within_0.3_eV_of_the_valence_band_top_percent": {"C 2p": 74, "O 2p": 13, "N 2p": 9, "H 1s": 2, "the rest": 2}, "shares_within_0.3_eV_of_the_conduction_band_bottom_percent": {"C 2p": 70, "N 2p": 22, "H 1s": 3, "the rest": 5}, "shares_of_the_highest_filled_state_percent": {"C 2p": 77, "O 2p": 10, "N 2p": 10, "H 1s": 2, "the rest": 1}, "shares_of_the_lowest_empty_state_percent": {"C 2p": 69, "N 2p": 24, "H 1s": 2, "the rest": 5}}, "structure": {"cell": {"a": 7.998, "b": 5.599, "c": 14.405, "beta": 92.08}, "sites": [["C", "2a", 0.0105, 0, 0.1033], ["C", "2a", 0.0402, 0.6214, 0.1817], ["C", "2a", 0.1071, 0.8412, 0.1572], ["C", "2a", 0.1236, 0.0638, 0.8453], ["C", "2a", 0.1531, 0.4422, 0.9238], ["C", "2a", 0.1709, 0.5193, 0.5044], ["C", "2a", 0.1938, 0.3845, 0.4253], ["C", "2a", 0.2206, 0.2244, 0.8972], ["C", "2a", 0.2071, 0.5882, 0.6767], ["C", "2a", 0.2318, 0.4415, 0.5916], ["C", "2a", 0.2811, 0.9124, 0.1925], ["C", "2a", 0.2782, 0.1658, 0.4308], ["C", "2a", 0.2995, 0.0163, 0.3492], ["C", "2a", 0.3147, 0.2218, 0.5969], ["C", "2a", 0.338, 0.0856, 0.518], ["C", "2a", 0.379, 1.0066, 0.111], ["H", "2a", 0.0628, 0.1697, 0.0826], ["H", "2a", 0.1166, 0.4921, 0.2201], ["H", "2a", 0.1151, 0.5057, 0.7211], ["H", "2a", 0.1036, 0.6873, 0.4992], ["H", "2a", 0.1435, 0.4452, 0.3587], ["H", "2a", 0.1745, 0.8914, 0.8272], ["H", "2a", 0.1631, 0.7672, 0.6588], ["H", "2a", 0.2273, 0.5668, 0.9658], ["H", "2a", 0.3233, 0.6033, 0.7188], ["H", "2a", 0.3476, 0.1789, 0.9183], ["H", "2a", 0.3476, 0.7505, 0.2171], ["H", "2a", 0.3434, 0.8334, 0.3636], ["H", "2a", 0.3607, 0.1572, 0.6642], ["H", "2a", 0.3811, 0.3365, 0.166], ["H", "2a", 0.4033, 0.9159, 0.5232], ["H", "2a", 0.4799, 0.3127, 0.0586], ["O", "2a", 0.4104, 0.867, 0.0478], ["N", "2a", 0.2671, 0.0872, 0.2663], ["N", "2a", 0.4229, 0.2361, 0.1136]], "relaxed_in": "r²SCAN+rVV10", "starting_structure": "a measured one from the Crystallography Open Database"}, "ground_state": {"method": "r²SCAN+rVV10", "program": "our DFT code", "energy_above_hull_meV_per_atom": 159, "magnetic_order": "none"}, "notes_on_the_results": {"notes": ["The remaining notes are on the crystal's structure and ground state.", "Its volume ends 7% smaller than in the measured structure from which it began. The calculation leaves out thermal and zero-point expansion."]}, "run_times": {"this_property": ["Our DFT code, r²SCAN+rVV10 single point with density of states (70 atoms, 60 k-points, 280-point k-mesh for the density of states): 4.0 min on 16 vCPUs (Intel Xeon)."]}}